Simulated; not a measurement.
{"formula": "C4H10O2SSn", "space_group": "Pnma", "property": "spin–orbit splittings at the band edges", "method": {"name": "r²SCAN with spin–orbit coupling", "program": "dft", "known_error": "In our tests on 11 semiconductors with no atom heavier than tellurium, r²SCAN's split-off energies were typically 5% under the measured ones (in Carrier and Wei, arXiv:cond-mat/0403409), while its gaps are usually too narrow, and its spin splittings have had only one test against measurement (Sakano et al., arXiv:1205.3005)."}, "notes": ["The bands, and so the gap, were made self-consistent with spin–orbit coupling, with no atom moved.", "The crystal has an inversion, which with time reversal keeps every level twofold, so no band's spins are split.", "The remaining notes are on the crystal's structure and ground state.", "The gap in r²SCAN+rVV10 is typically 20 to 30% too narrow, by our tests."], "values": {"r²SCAN_gap_without_the_coupling_eV": 4.43, "r²SCAN_gap_with_the_coupling_eV": 4.43, "valence_top_at": "Γ", "conduction_bottom_at": "Γ", "valence_spin_splitting_meV": 0, "valence_spin_splitting_coefficient_α_eV_Å": 0, "conduction_spin_splitting_meV": 0, "conduction_spin_splitting_coefficient_α_eV_Å": 0}, "structure": {"cell": {"a": 9.514, "b": 7.633, "c": 10.673}, "sites": [["Sn", "4c", 0.0906, 0.25, 0.1854], ["H", "4c", 0.2214, 0.25, 0.6091], ["H", "4c", 0.1759, 0.25, 0.9286], ["H", "8d", -0.0141, 0.0836, 0.8353], ["H", "8d", 0.0486, 0.0015, 0.6886], ["H", "8d", 0.1222, 0.1342, 0.4944], ["H", "8d", 0.1312, 0.5645, 0.2944], ["C", "4c", 0.1865, 0.25, 0.5121], ["C", "4c", 0.3087, 0.25, 0.4239], ["C", "8d", 0.0406, 0.5071, 0.2476], ["O", "4c", 0.2892, 0.25, 0.3068], ["O", "4c", 0.4328, 0.25, 0.4681], ["S", "4c", 0.2707, 0.25, 0.022]], "relaxed_in": "r²SCAN+rVV10", "starting_structure": "a measured one from the Crystallography Open Database"}, "ground_state": {"method": "r²SCAN+rVV10", "program": "dft", "energy_above_hull_meV_per_atom": 127, "magnetic_order": "none"}, "notes_on_the_results": {"notes": ["Without the coupling, neither edge is a threefold level that lies clear of the other bands, so no split-off energy is given."]}, "run_times": {"this_property": ["r²SCAN single point, 2 runs (72 atoms): 10 s (3×3×3 k-mesh) and 13 s (54 k-points) on 16 vCPUs (AMD EPYC).", "r²SCAN single point with band energies, 2 runs (72 atoms, 3×3×3 k-mesh): 12 s (bands at 4 k-points) and 28 s (bands at 47 k-points) on 16 vCPUs (AMD EPYC).", "r²SCAN+SOC single point with band energies (72 atoms, 3×3×3 k-mesh, with a search for the band edges over many further k-points): 44 s on 16 vCPUs (AMD EPYC).", "Together these used 29 vCPU-minutes."]}}